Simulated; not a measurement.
{"formula": "CaBiO3", "space_group": "R3", "property": "Seebeck coefficient against doping and temperature", "of": {"carriers": "electrons"}, "method": {"name": "Boltzmann equation at a constant relaxation time, on HSE06's bands with spin–orbit coupling, as our own script fitted them to its levels and r²SCAN's", "program": "The DFT code and BoltzTraP2 26.3.1", "known_error": "In our only tests with gaps over 1 eV in r²SCAN, on three oxides and TiCoSb, whose gaps reach 2.2 eV, it fell short of all 14 measured coefficients, typically by a third."}, "notes": ["BoltzTraP2 interpolated the bands from 196 k-points that symmetry leaves distinct, and misses further points near the edges by about 1 meV.", "Each mass is that of one parabolic band with as many electrons and the same conductivity or Seebeck coefficient.", "The values without an axis are for grains of all orientations side by side.", "While one sign of carrier conducts, the coefficient depends on how the relaxation time changes with energy, and not on its length. The second set of values has scattering in proportion to the density of states, which in doped crystals missed measurements by more, nearly always falling short, and sometimes had the wrong sign.", "Doping only moves the Fermi level in the static crystal's bands, which is crude at 10²¹ per cm³. Phonon drag and polarons are left out, and whether the crystal can be so doped or so heated isn't calculated.", "The remaining notes are on the crystal's structure and ground state.", "The gap in r²SCAN is typically 20 to 30% too narrow, by our tests."], "caution": "Some of these results are doubtful; see the notes after them.", "values": {"net_doping_per_cm3": [1e+18, 1e+19, 1e+20, 1e+21], "seebeck_coefficient_microvolt_per_K": {"300 K": [-772, -574, -376, -180], "600 K": [-812, -614, -415, -214], "900 K": [-823, -625, -426, -224]}, "seebeck_coefficient_with_scattering_by_density_of_states_microvolt_per_K": {"300 K": [-741, -543, -346, -161], "600 K": [-823, -624, -426, -232], "900 K": [-854, -656, -458, -260]}, "seebeck_coefficient_by_axis_microvolt_per_K": {"a": {"300 K": [-765, -567, -368, -172], "600 K": [-805, -607, -408, -207], "900 K": [-818, -620, -421, -218]}, "c": {"300 K": [-801, -602, -405, -210], "600 K": [-833, -635, -436, -234], "900 K": [-838, -639, -440, -238]}}, "conductivity_over_relaxation_time_1e18_per_ohm_m_s": {"300 K": [0.0049, 0.049, 0.48, 4.5], "600 K": [0.0035, 0.035, 0.35, 3.3], "900 K": [0.0027, 0.027, 0.27, 2.6]}, "conductivity_over_relaxation_time_by_axis_1e18_per_ohm_m_s": {"a": {"300 K": [0.0058, 0.058, 0.58, 5.3], "600 K": [0.004, 0.04, 0.4, 3.7], "900 K": [0.003, 0.03, 0.3, 2.8]}, "c": {"300 K": [0.0029, 0.029, 0.29, 2.9], "600 K": [0.0026, 0.026, 0.26, 2.6], "900 K": [0.0022, 0.022, 0.22, 2.1]}}, "fermi_level_above_the_conduction_band_bottom_eV": {"300 K": [-0.18, -0.12, -0.06, 0.01], "600 K": [-0.4, -0.28, -0.16, -0.04], "900 K": [-0.64, -0.46, -0.28, -0.09]}, "conductivity_mass_in_electron_masses": {"300 K": [5.8, 5.8, 5.8, 6.3], "600 K": [8.0, 8.0, 8.0, 8.5], "900 K": [10, 10, 10, 11]}, "seebeck_mass_in_electron_masses": {"300 K": [8.7, 8.7, 8.6, 8.1], "600 K": [5.9, 5.9, 5.9, 5.4], "900 K": [4.3, 4.3, 4.3, 3.9]}, "highest_power_factor_over_relaxation_time_1e10_W_per_m_K2_s": {"300 K": 15, "600 K": 15, "900 K": 13}, "doping_at_that_power_factor_per_cm3": {"300 K": 1e+21, "600 K": 1e+21, "900 K": 1e+21}, "seebeck_coefficient_at_that_power_factor_microvolt_per_K": {"300 K": -180, "600 K": -214, "900 K": -224}, "gap_of_these_bands_eV": 3.01}, "structure": {"cell": {"a": 5.881, "c": 14.836}, "sites": [["Ca", "3a", 0, 0, 0], ["Ca", "3a", 0, 0, 0.2218], ["Bi", "3a", 0, 0, 0.5028], ["Bi", "3a", 0, 0, 0.7159], ["O", "9b", 0.0677, 0.3403, 0.7813], ["O", "9b", 0.0711, 0.6801, 0.2821]], "relaxed_in": "r²SCAN", "starting_structure": "a calculated one from the Open Quantum Materials Database"}, "ground_state": {"method": "r²SCAN", "program": "dft", "energy_above_hull_meV_per_atom": 0, "magnetic_order": "none"}, "notes_on_the_results": {"notes": ["The electrons are so heavy that they may hop rather than move in bands, which the calculation assumes.", "The bands are r²SCAN's, corrected by a fit to HSE06's own levels at 52 k-points. Near the edges the fit misses a point that is left out of it by about 2 meV, on average.", "The bands have a gap of 3.01 eV, against a gap of 2.22 eV in r²SCAN with spin–orbit coupling.", "Within 0.3 eV of their bottom, the conduction bands have minima at a point near k = (0.19, 0.38, 0.99) (2 valleys, in one spin–orbit branch) and at the zone-boundary point k = (0, 0.5, 1) (3 valleys, in one spin–orbit branch, 0.03 eV higher). Here k is in the reciprocal axes of the conventional cell. Valleys with a barrier of under 15 meV between them count as one. Where the coupling parts the spins, a valley that is named for a point may lie beside it.", "The highest power factor is sought among the dopings of 10¹⁷ to 10²¹ per cm³ that give the coefficient the carriers' own sign, and leave the Fermi level within 0.5 eV of the gap. At 300, 600 and 900 K it is still rising at one of those limits."]}, "run_times": {"this_property": ["r²SCAN+SOC single point with band energies, 3 runs (10 atoms, 4×4×4 k-mesh): from 18 s (bands at 38 k-points) to 47 s (bands at 146 k-points) on 16 vCPUs, summing to 91 s.", "r²SCAN+SOC single point with band energies (10 atoms, 4×4×4 k-mesh, bands at 6 k-points): 33 s on 4 vCPUs (Intel Xeon).", "Gaussian-process model of a hybrid's correction to the bands, 3 runs: 2 s each on 4 vCPUs (AMD EPYC), summing to 6 s.", "HSE06+SOC single point with band energies, 2 runs (10 atoms, 3×3×3 k-mesh, light settings): 3.0 min (bands at 20 k-points) and 5.8 min (bands at 26 k-points) on 16 vCPUs (Intel Xeon).", "BoltzTraP2, band interpolation and Boltzmann transport (10 atoms, 4 bands, 196 irreducible k-points): 4 s on 4 vCPUs (AMD EPYC).", "BoltzTraP2, band interpolation and search for valleys (10 atoms, 4 bands, 196 irreducible k-points): 3 s on 4 vCPUs (AMD EPYC).", "Together these used 2.8 vCPU-hours."]}}